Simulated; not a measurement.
{"formula": "Y3Zr3IrTe2", "space_group": "P-62m", "property": "relaxed structure and formation energy", "method": {"name": "r²SCAN", "program": "dft", "known_error": "On compounds other than oxides and halides in our tests, it missed measured formation enthalpies by 0.06 eV per atom and volumes by 1.6% on average. Its competing phases and elements may have used any of our builds. Put on one zero, their energies agreed within 0.13 meV per atom in nine of ten, but about one magnetic run in fifty ended in another state."}, "notes": ["A learned potential took the relaxation's first steps, and DFT finished it. No distortion of lower symmetry was looked for, except any that an order of spins or orbitals brings, so the crystal may be unstable against one.", "The values with spin–orbit coupling rest on a further run, with no atom moved. All the others leave it out.", "The hull is built from a list of measured and predicted phases of these elements, in the same method. Most of those were relaxed by a learned potential and then loosely by DFT, which in a few left the potential's cell as it was.", "In our tests the cohesive energies of 22 transition metals missed by 0.4 eV per atom on average, and a compound carries its elements' errors in proportion.", "The states at the Fermi level are averaged over about 0.1 eV.", "Our list of phases has no other structure of this formula, so none was compared."], "values": {"formation_energy_eV_per_atom": -0.911, "energy_above_hull_meV_per_atom": 70, "cohesive_energy_eV_per_atom": 5.48, "band_gap_eV": 0.0, "states_at_fermi_level_per_eV_per_atom": 0.79, "unenhanced_sommerfeld_coefficient_mJ_per_K2_per_mol_of_atoms": 1.85, "density_g_per_cm3": 7.45, "volume_Å3_per_atom": 24.47, "magnetic_order": "none", "formation_energy_with_spin_orbit_eV_per_atom": -0.91, "band_gap_with_spin_orbit_eV": 0.0, "states_at_fermi_level_with_spin_orbit_per_eV_per_atom": 0.81, "dimensions_of_bonding": 3, "is_polar": false, "nearest_neighbours_Å": {"Zr–Ir": 2.72, "Y–Te": 3.15}, "neighbours": {"Y": "4 Te at 3.15 Å, 1 Ir at 3.23 Å and 6 Zr (4 at 3.42 and 2 at 3.54 Å)", "Zr": "2 Ir at 2.72 Å (91° apart), 2 Te at 3.17 Å, 2 Zr at 3.29 Å and 6 Y (4 at 3.42 and 2 at 3.54 Å)", "Ir": "6 Zr at 2.72 Å and 3 Y at 3.23 Å", "Te": "6 Y at 3.15 Å and 3 Zr at 3.17 Å"}, "shortest_distances_of_other_pairs_Å": {"Y–Y": 3.89, "Ir–Ir": 3.89}, "lowest_mixture_of_other_formulas": [{"formula": "Y6IrTe5", "space_group": "C2/m", "share_of_atoms": 0.533, "formation_energy_eV_per_atom": -1.529, "structure_is_by_analogy": true}, {"formula": "Zr", "share_of_atoms": 0.267}, {"formula": "YZrIr", "space_group": "Pnma", "share_of_atoms": 0.2, "formation_energy_eV_per_atom": -0.828, "structure_is_by_analogy": true}], "energy_above_that_mixture_meV_per_atom": 70}, "structure": {"cell": {"a": 8.09, "c": 3.886}, "sites": [["Y", "3f", 0.3991, 0, 0], ["Zr", "3g", 0.7649, 0, 0.5], ["Ir", "1a", 0, 0, 0], ["Te", "2d", "1/3", "2/3", 0.5]], "relaxed_in": "r²SCAN", "before_relaxation": {"source": "a calculated one from the Open Quantum Materials Database", "space_group": "P-62m", "cell": {"a": 8.109, "c": 3.864}, "sites": [["Y", "3f", 0.3994, 0, 0], ["Zr", "3g", 0.7613, 0, 0.5], ["Ir", "1a", 0, 0, 0], ["Te", "2d", "1/3", "2/3", 0.5]]}}, "notes_on_the_results": {"notes": ["Through its 4 Te, Y shares edges with 6 Y, and corners with 8 Y (Y–Te–Y 134°). That count leaves out Zr and Ir.", "The formation energy is relative to hcp Y (ferromagnetic in r²SCAN, unlike the real metal; the moments lower that metal by about 40 meV per Y atom), ω-Zr (lower in r²SCAN than its usual form), fcc Ir and trigonal Te.", "No lower state came from starting with parallel or opposed spins."]}, "run_times": {"relaxation_and_ground_state": ["The learned potential PET-MAD, first guess at the structure, which DFT may not use (9 atoms): 14 s on 4 vCPUs (AMD EPYC).", "r²SCAN single point, 14 runs (9 atoms): from 14 s (250 k-points, light settings) to 45 s (225 k-points, spin-polarised, light settings) on 4 vCPUs (AMD EPYC), summing to 6.0 min.", "r²SCAN single point, 6 runs (18 atoms, spin-polarised, light settings): from 17 s (5×5×5 k-mesh) to 41 s (180 k-points) on 16 vCPUs (AMD EPYC), summing to 3.2 min.", "r²SCAN relaxation, 2 runs (9 atoms): 15 s (250 k-points, 5 steps) and 20 s (468 k-points, 6 steps) on 16 vCPUs (AMD EPYC).", "r²SCAN single point with band energies (9 atoms, 250 k-points, bands at 108 k-points): 16 s on 16 vCPUs (AMD EPYC).", "r²SCAN single point with density of states (9 atoms, 128 k-points, 1,024-point k-mesh for the density of states): 21 s on 4 vCPUs (AMD EPYC).", "r²SCAN+SOC single point with density of states (9 atoms, 128 k-points, 1,024-point k-mesh for the density of states): 34 s on 16 vCPUs (AMD EPYC).", "Together these used 1.7 vCPU-hours."]}}